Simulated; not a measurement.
{"formula": "AmMgH4", "space_group": "Cmc2_1", "property": "Bader charges", "method": {"name": "r²SCAN, with Bader's analysis of the density", "program": "our DFT code", "known_error": "In our tests on over 100 crystals, our DFT code's and VASP's mean charges of an element differed by 0.01 e in the median, and by about 0.3 e at most, in perchlorates, where our DFT code's match a calculation with all the electrons."}, "notes": ["Sites are numbered by element in the order of the structure's list, and are given only where an element's atoms differ by 0.05 e or more.", "A Bader charge is not an oxidation state: in a salt it's usually smaller, and in an alloy it also counts how the atoms share the space.", "Our own script averages the atoms' charges, and gives any maximum of the density on a bond between two like atoms of a non-metal or metalloid to those atoms.", "Electrons between the atoms, as in an electride, count as an atom's unless the density has a maximum there.", "The values leave out spin–orbit coupling.", "The remaining notes are on the crystal's structure and ground state.", "Nearly all the compounds of Am from which the hull is built are copies of like elements' compounds, so a missing competing phase is likelier than usual.", "A partly filled 5f shell has several states in r²SCAN, and a calculation can end in one that is up to 0.1 eV per atom above the lowest, with another gap and another ranking of the magnetic orders. In our tests, r²SCAN's volumes for metals with moments on americium ran from 4 to 15% too large. In our tests against measurement, r²SCAN bound trivalent americium too weakly, by about 0.8 eV for each Am atom, and tetravalent by 0.4. So it can make americium divalent where it really isn't.", "The ground state's moments on americium are the spins alone, without the orbital moments that spin–orbit coupling brings. In trivalent americium, the usual kind, the orbital moment cancels the spin, so americium may really have no moment.", "DFT can miss strong correlation in the 5f bands of americium, so the real states at the Fermi level may be quite different.", "r²SCAN can give a metal moments that are too large, or that the real one lacks, and can choose the wrong order."], "values": {"mean_charges_e": {"Am": 1.39, "Mg": 1.65, "H": -0.76}, "charges_of_unlike_sites_e": {"H1": -0.8, "H2": -0.72, "H3": -0.75, "H4": -0.77}, "mean_basin_volumes_Å3": {"Am": 22.1, "Mg": 5.7, "H": 10.0}}, "structure": {"cell": {"a": 3.78, "b": 12.804, "c": 5.604}, "sites": [["Am", "4a", 0, 0.1518, 0], ["Mg", "4a", 0, 0.4184, 0.0538], ["H", "4a", 0, 0.0549, 0.6211], ["H", "4a", 0, 0.2965, 0.2528], ["H", "4a", 0, 0.3314, 0.7782], ["H", "4a", 0, 0.4501, 0.4143]], "relaxed_in": "r²SCAN", "starting_structure": "a guess, made by putting other elements into another crystal's structure, with its cell estimated from like compounds, by learned potentials and a fit to DFT's volumes"}, "ground_state": {"method": "r²SCAN", "program": "our DFT code", "energy_above_hull_meV_per_atom": 4, "magnetic_order": "ferromagnetic"}, "notes_on_the_results": {"notes": ["The remaining notes are on the crystal's structure and ground state.", "Spin–orbit coupling takes the ground state's density of states at the Fermi level from 0.07 to 0.15 per eV per atom."]}, "run_times": {"this_property": ["Our DFT code, r²SCAN single point with Bader charges (12 atoms, 756 k-points, spin-polarised): 50 s on 16 vCPUs (Intel Xeon)."]}}